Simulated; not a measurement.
{"formula": "CeCo3B2", "space_group": "P6/mmm", "property": "relaxed structure and ground state", "method": {"name": "optB86b-vdW", "program": "VASP 6.6.1", "in_general": "The crystal is relaxed with density functional theory in VASP, a plane-wave PAW code, using optB86b-vdW, a nonlocal van der Waals functional, with spin. DFT starts from a learned potential's guess (PET-MAD or PET-OMat) where that lies near the starting structure, and from the starting structure too where the guess goes far. A few collinear magnetic orders are tried wherever a moment survives, and the relaxation keeps the starting symmetry unless such an order lowers it. All this is at 0 K, for perfectly ordered crystals, without zero-point energy, spin–orbit coupling or a Hubbard U. VASP gives the energies, forces and stresses, and our own optimiser moves the atoms and the cell, with the stress corrected for the finite cutoff."}, "notes": ["Ce's 4f electrons are in the valence. Functionals often place such levels poorly, and we haven't tested optB86b-vdW on them."], "values": {"volume_Å3_per_atom": 10.91, "density_g_per_cm3": 8.59, "formation_energy_eV_per_atom": -0.51, "band_gap_eV": 0.0, "magnetic_order": "none"}, "structure": {"cell": {"a": 5.013, "c": 3.007}, "sites": [["Ce", "1a", 0, 0, 0], ["Co", "3g", 0.5, 0, 0.5], ["B", "2c", "1/3", "2/3", 0]], "relaxed_in": "optB86b-vdW", "starting_structure": "a measured one from the Crystallography Open Database", "before_relaxation": {"space_group": "P6/mmm", "cell": {"a": 5.061, "c": 3.038}, "sites": [["Ce", "1a", 0, 0, 0], ["Co", "3g", 0.5, 0, 0.5], ["B", "2c", "1/3", "2/3", 0]]}}, "measured": ["Measured at an unlisted temperature: a = 5.061 Å and c = 3.038 Å (Monatshefte für Chemie 104, 1623, 1973; COD 1510931). The relaxed volume is 2.9% smaller."], "notes_on_the_results": {"notes": ["Relaxed CeCo₃B₂: space group P6/mmm, 6 atoms in the primitive cell, 10.91 Å³ per atom, 8.59 g/cm³", "Neighbours: Ce has 6 B at 2.89 Å, 12 Co at 2.92 Å and 2 Ce at 3.01 Å. Co has 4 B at 2.09 Å, 4 Co at 2.51 Å and 4 Ce at 2.92 Å. B has 6 Co at 2.09 Å and 3 Ce at 2.89 Å [BCo₆Ce₃ tricapped trigonal prism].", "Formation energy: −0.510 eV per atom, from fcc Ce (space group Fm-3m), ferromagnetic hcp Co (space group P6_3/mmc) and α-rhombohedral B (space group R-3m).", "Magnetism: no moments. No lower state came from starting with parallel or opposed spins.", "Band gap (optB86b-vdW): none, so it is a metal. The density of states at the Fermi level, averaged over about 0.1 eV, is 0.48 per eV per atom."]}, "run_times": {"this_calculation": ["VASP, optB86b-vdW single point, 17 runs: from 51 s (6 atoms, 96 k-points, spin-polarised, light settings) to 28 min (12 atoms, 264 k-points, spin-polarised, light settings) on 16 vCPUs, summing to 2.1 h.", "The learned potential PET-OMat, finite-difference Hessian to precondition DFT's relaxation, 2 runs (6 atoms): 8 s each on 4 vCPUs (Intel Xeon).", "VASP, optB86b-vdW relaxation, 2 runs (6 atoms, 3 steps): 3.2 min (360 k-points) and 3.6 min (832 k-points) on 16 vCPUs (AMD EPYC).", "VASP, optB86b-vdW single point with band energies (6 atoms, 832 k-points, bands at 180 k-points): 3.1 min on 16 vCPUs (AMD EPYC).", "Together these used 36 vCPU-hours."]}}